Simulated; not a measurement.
{"material": "amorphous Zr₆₇Pt₃₃", "family": "amorphous metals", "design": {"base": "Zr", "second": "Pt", "second_percent": 33, "third": null, "third_percent": 0, "fourth": null, "fourth_percent": 0}, "nominal_atomic_percent": {"Pt": 33.0, "Zr": 67.0}, "method": "One cell of this glass, which learned potentials quenched from the melt and DFT then relaxed. One cell's values scatter about the glass's. So fast a quench leaves more disorder than a real glass has, and the composition may really crystallise or unmix. VASP then calculated the cells in r²SCAN at one k-point, without spin. A cell counts as relaxed if no force is over 0.15 eV/Å. For the moduli, our DFT code relaxed the atoms of this cell further, to a tolerance of 0.01 eV/Å, in r²SCAN at one k-point, at VASP's volume and with spin treated as in VASP. No atom moved by more than 0.08 Å. Our DFT code then relaxed the atoms again under each of six strains, at ±1%. A cell gives no moduli if an atom then moves by over 0.15 Å. One k-point is coarse for a metal, so a finer mesh could move the moduli either way. The moduli are Voigt's averages, an upper bound. Neighbours are counted within the mean of their solid-angle shells, and their means are over the atoms. The mean bond length averages each kind of bond's median. The formation energy is from the elements' crystals and molecules, whose runs had their own cutoff and k-meshes, with no correction.", "check_against_measurements": {"summary": "Against measurements on amorphous metals, this method's mean error, and its root-mean-square error in a change, were: density 3% high and 9% (31 cases); Young's modulus 9% low and 17% (58 cases, and 2 with no value). Over amorphous materials of all sorts, they were 1% high and 2% for 50 bond lengths, and 1% high and 13% for 53 coordination numbers. No formation energy or thermal conductivity was compared. Magnetisations were compared almost only for alloys rich in Fe, Co and Ni. The spins start parallel, so a dilute alloy can keep a moment here and really be no ferromagnet, as Co₄₅Y₅₅ did, with 0.12 T. Moduli for which DFT relaxed the atoms under strain, as here, weren't compared with measurements. In those that were, a learned potential proposed how the atoms shift, which relaxes them less fully, and so gives stiffer values. So this record's method is probably further below measured moduli, on average, than that comparison shows.", "properties": {"density": {"bar": "missed, with an error in a change of 9%, against a bar of 5.5% and 80% for predicting no change", "least_change_taken_as_resolved": "10%"}, "Young's modulus": {"bar": "unchecked", "least_change_taken_as_resolved": "22%"}}}, "atoms_in_the_cell": {"Pt": 33, "Zr": 67}, "density_g_per_cm3": 10.07, "youngs_modulus_gpa": 70.233, "mean_coordination": 12.34, "mean_bond_length_angstrom": 3.103, "formation_energy_ev_per_atom": -0.707, "bulk_modulus_gpa": 124.791, "shear_modulus_gpa": 24.973, "failures": [], "structure_from_the_learned_potential": {"cubic_cell_side_angstrom": 12.75, "positions_angstrom": {"Pt": [[6.506, 12.672, 7.854], [12.345, 5.411, 8.281], [12.453, 4.977, 4.021], [10.999, 2.15, 10.887], [11.385, 8.022, 12.539], [10.589, 12.046, 10.994], [5.698, 7.72, 6.692], [9.757, 5.37, 3.013], [5.257, 5.932, 2.264], [7.512, 2.254, 2.067], [0.7, 9.082, 4.979], [0.811, 1.22, 7.552], [2.692, 0.48, 11.185], [2.672, 8.964, 11.545], [3.445, 2.571, 0.599], [9.198, 6.766, 5.621], [6.796, 2.264, 11.066], [7.137, 11.547, 12.517], [4.429, 8.3, 4.023], [1.718, 5.087, 11.309], [2.339, 4.216, 4.073], [5.912, 4.842, 10.164], [5.921, 3.579, 5.731], [9.299, 6.345, 11.486], [0.4, 9.851, 9.096], [11.359, 2.9, 0.724], [4.839, 12.29, 2.978], [3.758, 11.274, 6.587], [10.401, 12.142, 3.015], [4.066, 8.139, 9.248], [8.711, 3.225, 7.564], [8.207, 8.865, 11.953], [1.689, 10.174, 1.356]], "Zr": [[8.849, 0.877, 8.978], [10.184, 2.176, 3.002], [3.937, 8.224, 1.343], [2.791, 4.989, 1.492], [8.031, 1.87, 5.323], [4.386, 5.746, 4.956], [7.28, 4.434, 3.482], [1.053, 11.336, 6.727], [6.154, 10.234, 5.017], [10.238, 4.258, 5.543], [4.114, 6.356, 11.481], [7.748, 12.424, 3.009], [5.888, 3.923, 0.353], [3.007, 8.529, 6.602], [1.132, 7.327, 0.158], [1.403, 5.835, 6.342], [5.623, 0.775, 0.757], [2.404, 0.803, 4.788], [0.292, 3.015, 5.766], [5.72, 10.093, 8.152], [12.063, 8.266, 7.236], [11.22, 2.897, 8.412], [8.947, 9.645, 3.715], [6.789, 6.754, 0.189], [1.5, 3.598, 8.962], [7.142, 7.325, 9.65], [5.633, 12.627, 10.395], [11.115, 10.523, 5.302], [3.389, 0.678, 8.286], [8.249, 10.767, 9.904], [0.248, 12.193, 3.638], [2.373, 0.264, 1.598], [10.993, 0.854, 5.978], [9.37, 7.632, 1.561], [0.231, 0.318, 9.981], [12.015, 9.451, 2.125], [8.502, 11.752, 6.298], [0.026, 10.257, 11.742], [8.693, 8.891, 7.176], [5.57, 9.367, 11.353], [6.522, 9.795, 1.782], [7.197, 5.545, 7.048], [2.966, 10.511, 3.808], [4.095, 5.613, 8.227], [11.318, 7.398, 4.215], [12.106, 5.409, 1.453], [1.379, 7.252, 9.519], [10.387, 8.595, 10.054], [9.651, 10.729, 0.546], [7.091, 7.399, 4.007], [9.854, 6.15, 8.31], [4.02, 2.852, 10.687], [1.706, 7.175, 3.368], [2.902, 10.761, 9.561], [11.94, 0.192, 0.688], [8.554, 4.066, 10.184], [0.951, 2.631, 12.16], [10.93, 11.226, 8.232], [5.309, 0.565, 5.492], [4.433, 2.684, 3.238], [11.66, 5.086, 10.998], [6.037, 2.57, 8.307], [3.781, 11.206, 12.722], [0.727, 2.478, 2.618], [9.071, 4.333, 0.618], [3.343, 3.133, 6.457], [8.814, 1.123, 12.448]]}}, "structure_relaxed_by_dft": {"cubic_cell_side_angstrom": 12.743, "positions_angstrom": {"Pt": [[6.674, 0.116, 7.965], [12.113, 5.297, 8.157], [12.367, 4.895, 3.997], [11.068, 2.066, 10.835], [11.466, 7.897, 12.567], [10.511, 12.025, 11.008], [5.634, 7.904, 6.656], [9.638, 5.452, 3.255], [5.413, 5.857, 2.039], [7.407, 2.239, 2.295], [0.691, 9.033, 4.885], [0.718, 1.102, 7.542], [2.655, 0.458, 11.209], [2.672, 8.914, 11.379], [3.416, 2.507, 0.549], [9.411, 7.206, 5.682], [6.738, 1.965, 11.084], [7.073, 11.585, 12.525], [4.59, 8.264, 3.884], [1.785, 4.967, 11.3], [2.255, 4.154, 3.99], [6.007, 4.774, 10.115], [5.876, 3.622, 5.81], [9.421, 6.375, 11.414], [0.341, 9.662, 9.186], [11.179, 2.95, 0.64], [4.899, 12.292, 3.188], [3.742, 11.346, 6.206], [10.47, 12.246, 3.014], [4.079, 8.148, 9.09], [8.622, 3.823, 8.014], [8.122, 8.882, 11.907], [1.771, 9.955, 1.337]], "Zr": [[8.858, 0.936, 9.314], [10.146, 2.367, 3.1], [4.002, 8.099, 1.253], [2.869, 4.962, 1.412], [8.372, 2.213, 5.814], [4.297, 5.781, 4.884], [7.169, 4.445, 3.622], [1.008, 11.219, 6.703], [6.25, 10.262, 4.998], [10.426, 4.724, 5.858], [4.157, 6.31, 11.301], [7.762, 12.498, 3.158], [6.024, 3.715, 0.387], [2.892, 8.413, 6.535], [1.25, 7.287, 0.065], [1.376, 5.726, 6.336], [5.482, 0.67, 0.882], [2.5, 0.736, 4.696], [0.246, 2.887, 5.725], [5.567, 10.368, 8.082], [12.042, 8.137, 7.187], [11.083, 2.705, 8.296], [9.011, 9.741, 3.567], [6.914, 6.59, 12.619], [1.402, 3.559, 8.936], [6.883, 7.492, 9.438], [5.404, 12.522, 10.363], [11.023, 10.345, 5.337], [3.442, 0.606, 8.126], [8.165, 10.791, 9.935], [0.344, 11.962, 3.649], [2.271, 0.155, 1.542], [11.197, 0.573, 5.711], [9.347, 7.681, 1.48], [0.259, 0.259, 9.967], [12.004, 9.488, 2.039], [8.548, 11.938, 6.321], [0.082, 10.309, 11.824], [8.565, 9.065, 7.286], [5.512, 9.365, 11.261], [6.587, 9.767, 1.75], [7.162, 5.786, 6.809], [3.046, 10.357, 3.7], [4.029, 5.563, 8.103], [11.405, 7.382, 4.026], [12.145, 5.356, 1.401], [1.417, 7.094, 9.349], [10.467, 8.797, 10.21], [9.617, 10.757, 0.499], [7.233, 7.408, 3.966], [9.682, 6.288, 8.592], [3.979, 2.832, 10.654], [1.742, 7.121, 3.345], [2.767, 10.772, 9.434], [11.87, 0.191, 0.731], [8.602, 3.862, 10.692], [0.889, 2.556, 12.205], [10.94, 11.209, 8.222], [5.564, 0.781, 5.578], [4.372, 2.673, 3.232], [11.747, 4.976, 10.977], [6.026, 2.663, 8.326], [3.753, 11.13, 12.681], [0.625, 2.333, 2.616], [9.051, 4.48, 0.877], [3.248, 3.114, 6.416], [8.765, 1.206, 0.033]]}}, "run_times": ["tight r²SCAN relaxation in our DFT code, 6 runs (100 atoms): 62 to 221 s each on 16 vCPUs (AMD EPYC, Intel Xeon).", "r²SCAN relaxations in our DFT code at a strain of each sign, 24 runs (100 atoms): 110 to 409 s each on 16 vCPUs (AMD EPYC, Intel Xeon)."]}